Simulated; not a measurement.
{"subject": "Segregation of H as an interstitial to the coincidence interface of Al-terminated θ-CuAl2(001) with N-terminated WC-type TaN(0001)", "series": ["Guests as interstitials at the coincidence interface of Al-terminated θ-CuAl2(001) with N-terminated WC-type TaN(0001), in which the guest changes", "H as an interstitial at the interfaces of CuAl2 (θ phase), in which the other material or the faces that meet changes"], "method": "Plane-wave PAW r²SCAN, at a cutoff of 510 eV, with no spin–orbit coupling, zero-point energy or entropy. The periodic cell has 210 sites and one guest for every 1.08 nm² of the interface, 8.5 Å from its images. Its size is fixed, and its second interface, whose atoms are held, is 13.8 Å away across the CuAl2. The learned potential PET-MAD proposed forms at the interface from 66 starts. r²SCAN relaxed 6 of those forms, mostly the likeliest to be lowest. The perfect crystal, in a cell of 96 sites, was searched likewise. Throughout, the perfect crystal included, the guest is an added atom. It may prefer another sort of site, which isn't compared here. A guest beside a vacancy wasn't tried, and a large one may lie lower there. Nor was it tried on the sites of the TaN or inside that, where it may lie lower. Relaxations ran to 0.015 eV/Å, looser than the program's default, on 4 k-points with a Gaussian smearing of 0.25 eV. Each energy is a single point on 24 k-points, at a smearing of 0.15 eV, with a search for lower electronic states, extrapolated to no smearing. In those the program solves a few k-points and interpolates to the rest, which isn't its default, and the search's trials take a coarser mesh. The other cells' meshes are about as dense. The other methods are such single points on r²SCAN's lowest structures, scaled to their own volume of CuAl2: PBEsol (480 eV, lengths × 1.0011) and RPBE (480 eV, lengths × 1.0199). Neighbours are an element's atoms up to 1.25 times as far as its nearest. A Bader charge is left out where the program warned that the basins are ill-defined. A segregation energy is a form's energy less that of the guest's lowest form in the perfect crystal, so a negative one means that the interface binds it. Whether the guest would dissolve or precipitate isn't tested.", "known_errors": "In our tests on 6 cases at interfaces, twice the area moved the lowest segregation energy by 0.04 eV on average (8% of the mean size, and at most 0.11 eV), and the change in the work of separation by 0.07 eV on average (8% of the mean size, and at most 0.18 eV). Harder searches on other potentials found a form over 0.05 eV lower, in the bulk or at the interface, in none of 20 random cases, and on the faces in 4 of 20. None of those tests had a compound wire or SiO2. An added guest in a conducting compound has many forms. ", "lab_check": "Too few measurements could be compared to pass or fail our segregation energies at interfaces. Against the only one, a loosely measured enthalpy at Al's interface with Al₂O₃, r²SCAN bound the guest too weakly, by 57% of the measured size.", "clean_interface": {"method": "r²SCAN", "surface_cells_of_wire_and_partner": [3, 15], "angle_between_their_shortest_lattice_vectors_deg": 15.0, "wire_strain_percent": 0, "partner_principal_strains_percent": [0.1, -3.7], "wire_thickness_A": 13.8, "partner_thickness_A": 9.8, "wire_atoms_in_a_full_layer": 18, "wire_atoms_added_at_the_interface": 15, "wires_outer_layers": [{"atoms": 14, "spacing_from_the_partners_first_layer_A": 1.09}], "pairs_across_the_interface": {"Al-N": {"shortest_A": 1.87, "within_2.3_A": {"pairs_per_nm2": 38.9, "mean_A": 1.99}}, "Al-Ta": {"shortest_A": 2.94, "within_3.49_A": {"pairs_per_nm2": 38.9, "mean_A": 3.05}}, "Cu-N": {"shortest_A": 3.08}}, "work_of_separation_J_m2": 5.45, "parted_face": "The faces keep the interface's own arrangement or number of atoms, so they aren't both perfect.", "work_of_parting_one_layer_within_the_wire_J_m2": 2.54, "found_by": "learned potentials' searches over translations and the number of the wire's formula units, with the lowest forms relaxed in r²SCAN. The orientation and termination were chosen, and the interface was kept sharp.", "antisites": "The clean interface already has Cu on or near sites of the crystal's Al (2.6 to 3.2 Å from the plane) and Al on a site of the crystal's Cu (3.6 Å from the plane). Sites here are named by their atoms in the clean cell. So a guest or vacancy in such an atom's place is really on the other sublattice, and its binding includes that antisite's removal, while the other element in its place restores the crystal's order."}, "in_the_perfect_crystal": [{"form": "interstitial", "r²SCAN": {"nearest_site_of_the_clean_cell_A": 1.35, "guest_to_neighbours_A": {"Al": [1.64, 1.64]}, "guest_Voronoi_volume_A3": 11.4, "largest_move_of_the_host_A": 0.28, "guest_Bader_charge_e": -0.94}}, {"form": "interstitial", "r²SCAN": {"nearest_site_of_the_clean_cell_A": 1.49, "guest_to_neighbours_A": {"Cu": [1.65], "Al": [1.74, 1.75]}, "guest_Voronoi_volume_A3": 9.3, "largest_move_of_the_host_A": 0.25, "above_the_lowest_eV": 0.48}}], "at_the_interface": [{"form": "interstitial, 1.4 Å from the plane", "such_places_per_nm2": 0.93, "r²SCAN": {"nearest_site_of_the_clean_cell_A": 1.6, "guest_to_neighbours_A": {"Al": [1.79, 1.88, 1.92, 2.21], "N": [2.46, 2.54, 2.55]}, "guest_Voronoi_volume_A3": 10.5, "largest_move_of_the_host_A": 0.64, "guest_Bader_charge_e": -0.93, "segregation_energy_eV": -0.54}}, {"form": "interstitial, 1.4 Å from the plane", "such_places_per_nm2": 0.93, "r²SCAN": {"nearest_site_of_the_clean_cell_A": 1.58, "guest_to_neighbours_A": {"Al": [1.78, 1.86, 1.92]}, "guest_Voronoi_volume_A3": 10.6, "largest_move_of_the_host_A": 0.69, "segregation_energy_eV": -0.53}}, {"form": "interstitial, 1.3 Å from the plane", "such_places_per_nm2": 0.93, "r²SCAN": {"nearest_site_of_the_clean_cell_A": 1.49, "guest_to_neighbours_A": {"Al": [1.69, 1.82, 1.86]}, "guest_Voronoi_volume_A3": 12.2, "largest_move_of_the_host_A": 0.29, "segregation_energy_eV": -0.36}}, {"form": "interstitial, 1.4 Å from the plane", "such_places_per_nm2": 0.93, "r²SCAN": {"nearest_site_of_the_clean_cell_A": 1.27, "guest_to_neighbours_A": {"Cu": [1.82], "Al": [1.84, 1.91, 1.96], "N": [2.5, 2.54, 2.58]}, "guest_Voronoi_volume_A3": 9.8, "largest_move_of_the_host_A": 0.57, "segregation_energy_eV": -0.24}}, {"form": "interstitial, 1.4 Å from the plane", "such_places_per_nm2": 0.93, "r²SCAN": {"nearest_site_of_the_clean_cell_A": 1.52, "guest_to_neighbours_A": {"Al": [1.79, 1.81, 1.93, 1.95], "N": [2.42, 2.48, 2.53]}, "guest_Voronoi_volume_A3": 9.5, "largest_move_of_the_host_A": 0.28, "segregation_energy_eV": -0.16}}, {"form": "interstitial, 1.7 Å from the plane", "such_places_per_nm2": 0.93, "r²SCAN": {"nearest_site_of_the_clean_cell_A": 1.72, "guest_to_neighbours_A": {"Cu": [1.66, 2.05], "Al": [1.86, 2.22]}, "guest_Voronoi_volume_A3": 11.4, "largest_move_of_the_host_A": 0.12, "guest_Bader_charge_e": -0.59, "segregation_energy_eV": -0.14}}], "lowest_form": {"segregation_energy_eV": {"r²SCAN": -0.54, "PBEsol": -0.53, "RPBE": -0.44}, "agreement": "The methods agree on the sign. In r²SCAN, PBEsol and RPBE the interface binds the guest. They span 0.10 eV, or 19% of the largest."}, "cohesion": {"method": "The cell is parted between its two materials by 13 Å of vacuum, with a dipole correction, and relaxed. The change in the work of separation is the guest's energy on the faces less that in its lowest form at the interface (Rice and Wang's measure), so a positive one strengthens it and a negative one embrittles it. This is ideal brittle parting, with no plasticity, and it matters only as far as the guest gathers there. r²SCAN relaxed 4 of the potential's forms on the faces. The two materials stay joined at the cell's second interface.", "lab_check": "This sort missed its lab check, of the sign of a guest's effect on adhesion. With the guest in the lowest form that counted on either face, r²SCAN (in some cases r²SCAN+rVV10) had the right sign in 12 of 13 cases where it lowers a measured adhesion, and in 6 of 11 where it raises one (3 of 11 before we found values on oxides' faces unsound, and stopped counting them). With the guest kept on the wire's face those were 9 of 13 and 9 of 11. Most of the measurements are loose, and a bare face can be far more reactive than a real one.", "doubts": ["Some of these results are doubtful; see the notes after them."], "with_the_guest_on_the_face_of_the_wire": {"form": "added, 1.4 Å beyond the outermost plane of the face of CuAl2", "r²SCAN": {"guest_to_neighbours_A": {"Al": [1.58]}, "largest_move_of_the_host_A": 1.12, "guest_Bader_charge_e": -0.72, "change_in_work_function_eV": 0.06, "segregation_energy_eV": -0.77}, "change_in_work_of_separation_eV_per_guest": {"r²SCAN": -0.23, "PBEsol": -0.09, "RPBE": -0.24}, "at_this_coverage": {"r²SCAN": {"J_m2": -0.03, "percent_of_the_clean_work": -0.6}}, "agreement": "The methods agree on the sign. In r²SCAN, PBEsol and RPBE it lowers the work of this parting, which isn't the easiest. They span 0.15 eV, or 62% of the largest."}, "with_the_guest_on_the_face_of_the_other_material": {"form": "added, 1.1 Å beyond the outermost plane of the face of TaN", "r²SCAN": {"guest_to_neighbours_A": {"N": [1.01]}, "largest_move_of_the_host_A": 0.11, "guest_Bader_charge_e": 0.45, "change_in_work_function_eV": -0.35, "segregation_energy_eV": -1.64}, "change_in_work_of_separation_eV_per_guest": {"r²SCAN": -1.1, "PBEsol": -1.15, "RPBE": -1.03}, "at_this_coverage": {"r²SCAN": {"J_m2": -0.16, "percent_of_the_clean_work": -3.0}}, "agreement": "The methods agree on the sign. In r²SCAN, PBEsol and RPBE it lowers the work of separation of the interface. They span 0.12 eV, or 10% of the largest."}, "notes_on_the_results": {"doubts": ["Relaxed again without the guest, the host of the form on the CuAl2 ends in another form, 0.13 eV below the clean parted cell in r²SCAN. The guest's energies there count from that host. If it takes that form only once the guest has gone, they're too high by as much.", "The clean CuAl2 parts more easily within itself, so this isn't where the joint would break, and its own atoms may also gain by staying on the other face.", "So its faces are metastable, and the value of a guest that disturbs them is unsure by up to about 1.4 eV."]}}, "structure": {"about": "The lowest form at the interface, relaxed in r²SCAN, in Å, from the guest outwards. The interface is normal to z.", "cell": [[6.001, 6.001, 0.0], [-12.001, 6.001, 0.0], [1.585, -1.301, 23.64]], "atoms": "H 0.00 0.00 0.00; Al 1.56 0.38 0.80; Al -0.43 -1.67 0.77; Al -1.27 1.17 0.83; Al -0.52 -0.48 -2.09; N 0.38 1.53 1.89; N -1.60 -0.50 1.91; N 1.19 -1.27 1.86; Cu -2.67 0.45 -1.15; Cu 0.56 -2.68 -1.28; Al 2.55 -0.77 -1.49; Cu -2.10 -2.14 -1.14; Al -0.78 2.77 -1.45; Al 2.03 2.10 -1.52; Ta -0.02 -0.08 3.36; Al 0.73 3.17 0.84; Al -3.20 -0.91 0.82; Al 2.39 -2.47 0.72; N 3.19 0.71 1.87; N -2.44 2.25 1.95; N -0.81 -3.29 1.89; Al 0.36 1.52 -3.71; Al 1.44 -1.62 -3.72; Al 3.57 2.34 0.84; Ta 1.98 1.92 3.37; Ta -0.84 2.73 3.33; Al -3.93 1.86 0.80; Ta 2.78 -0.88 3.34; Ta -2.01 -2.09 3.37; Ta -2.81 0.70 3.38; Al 4.39 -0.50 0.72; Ta 0.79 -2.88 3.34; Al 0.37 -4.45 0.79; Al -2.69 0.25 -3.68; N -0.36 4.33 1.96; Al -1.68 -2.67 -3.57; Cu -0.58 -0.59 -4.71; N -3.61 -2.50 1.92; Al -3.53 2.36 -2.25; N -4.40 0.29 1.94; N 3.99 -2.09 1.89; N 1.99 -4.06 1.84; Cu 2.46 -3.60 -2.49; Cu -4.68 -1.44 -1.13; Al 3.34 0.45 -3.73; N 0.37 1.52 4.79; Cu 4.29 -2.44 -1.16; N -1.61 -0.48 4.80; N 1.18 -1.28 4.78; Al 4.71 1.49 -1.41; Al -1.57 3.40 -3.87; Cu -5.34 1.17 -1.13; Cu -2.84 4.63 -1.78; N 3.18 0.71 4.78; Al 0.33 -4.53 -3.68; N -2.42 2.32 4.80; N -0.81 -3.28 4.78; Cu 5.28 -0.59 -2.48; Cu 2.37 2.39 -4.87; Ta 4.78 1.11 3.34; Ta -4.81 -1.29 3.39; Al -5.97 -0.18 0.82; Ta -3.60 3.51 3.33; Al -4.63 -1.69 -3.64; Ta 3.59 -3.68 3.35; Al 1.46 0.40 -6.03; N 5.96 -0.09 1.85; Ta -0.01 -0.08 6.25; Al 3.17 -5.35 0.92; Al 4.41 -2.62 -3.70; N -5.19 3.09 1.90; Al 5.32 -3.40 0.76; Al -1.56 1.40 -6.05; N -3.27 5.16 1.97; Cu -3.63 2.36 -4.80; N -0.42 4.32 4.80; Al 0.26 -2.73 -5.90; N -3.62 -2.49 4.80; Cu 2.40 -3.61 -4.91; N -4.42 0.32 4.82; N 3.98 -2.08 4.78; N 1.98 -4.07 4.79; Cu -5.23 3.82 -1.24; Al -2.67 -1.52 -5.90; Ta -5.61 1.51 3.38; Ta 5.58 -1.69 3.35; Ta 1.98 1.91 6.25; Ta -0.82 2.72 6.26; Ta -2.02 -2.08 6.24; Ta 2.78 -0.89 6.24; Ta -2.82 0.72 6.27; Al -5.71 1.37 -3.64; Ta 0.79 -2.88 6.25; Al 0.37 3.37 -6.10; Cu -6.59 -0.70 -2.44; Al 3.40 -1.59 -6.06; Cu -0.54 -0.53 -7.21; Cu 5.34 -0.58 -4.92; Al 7.25 -1.28 0.89; Al -4.67 4.44 -3.69; Al -4.58 0.33 -5.92; N -7.19 1.10 1.90; Al 7.40 0.38 -1.37; N 5.98 -0.09 4.79; Al 4.30 1.33 -6.21; N -3.22 5.12 4.79; N -5.22 3.12 4.80; N 0.38 1.52 7.68; N -1.61 -0.48 7.68; N 1.18 -1.28 7.68; Ta 4.78 1.11 6.23; Al -2.72 4.44 -6.01; Al -7.80 1.10 -1.35; Ta -4.82 -1.28 6.27; Ta -3.62 3.52 6.26; Ta 3.59 -3.69 6.25; Cu 2.35 2.55 -7.42; Cu -6.63 -0.61 -4.93; Ta 7.57 0.33 3.36; Al 1.57 -1.50 -8.03; N 3.17 0.72 7.66; Ta -7.62 -0.50 3.34; N -0.82 -3.28 7.65; N -2.42 2.32 7.70; Cu -3.61 2.21 -7.31; Cu 2.46 -3.68 -7.27; Ta 5.59 -1.69 6.25; Ta -5.62 1.52 6.28; Al -1.35 -2.63 -8.04; N -7.22 1.11 4.80; Al 0.47 1.33 -8.66; N -3.63 -2.49 7.67; N -0.43 4.32 7.71; Al -5.65 3.30 -5.98; N -4.42 0.32 7.70; N 3.98 -2.09 7.67; N 1.97 -4.07 7.67; Al -1.55 3.36 -8.12; Cu 5.44 -0.76 -7.33; Ta 0.00 -0.11 9.17; Al -2.15 0.54 -9.04; Al -4.30 -1.09 -8.33; Al -8.68 0.32 -3.76; Al 7.44 0.29 -5.95; Ta 1.99 1.92 9.14; Ta -2.03 -2.08 9.10; Ta -0.83 2.72 9.16; Ta 2.82 -0.89 9.14; Ta -2.83 0.70 9.18; Ta 0.74 -2.87 9.18; N 5.98 -0.08 7.66; Al -7.55 1.43 -6.05; Cu -0.12 -0.98 -9.75; Ta 7.58 0.31 6.25; Cu -6.59 -0.52 -7.33; Ta -7.62 -0.49 6.27; Al 3.18 1.45 -9.43; Al 4.28 -2.44 -8.80; Al -5.76 1.57 -8.41; N 4.79 -4.90 7.71; Ta 4.76 1.12 9.08; Al -4.43 4.41 -8.23; Al 6.37 1.36 -8.15; Ta -4.81 -1.27 9.18; Ta -3.61 3.52 9.18; Cu 2.54 -0.84 -10.13; Ta 3.58 -3.71 9.13; Cu 2.15 -3.39 -9.71; Cu -2.47 -1.87 -10.07; Cu -1.10 2.58 -10.24; N 6.78 -2.88 7.70; N 0.40 1.51 10.58; N -1.61 -0.53 10.57; N 1.26 -1.26 10.57; Cu 1.29 3.21 -10.20; Cu -3.87 2.32 -9.84; Ta 5.55 -1.67 9.16; Ta -5.60 1.50 9.21; Al -0.33 -3.46 -10.40; Cu 5.03 -0.21 -9.75; N 3.20 0.71 10.50; N -0.91 -3.29 10.49; N -2.39 2.27 10.54; N -0.36 4.28 10.52; N 1.97 -4.02 10.46; N -3.60 -2.48 10.53; Cu -2.80 4.48 -10.10; N -4.40 0.33 10.52; N 3.97 -2.16 10.55; Al -1.26 1.04 11.56; Al 1.69 0.32 11.55; N 8.78 -0.88 7.71; Cu -6.42 -0.69 -9.78; Ta 7.55 0.36 9.14; Ta -7.62 -0.50 9.23; Al 0.84 3.19 11.57; Al -2.02 -2.12 11.68; Al 2.31 -2.53 11.54; N 5.91 -0.02 10.51; Al -8.36 0.67 -8.75; N 4.80 -4.84 10.52; Al 4.76 1.14 11.64; Al 7.45 0.19 -10.32; Al -5.80 1.27 -11.28; N 6.80 -2.86 10.74; Al 5.14 -3.35 11.59; Cu 3.16 -5.31 11.69; Al -5.16 3.88 -11.67; Al 7.06 -1.08 11.52; N 8.67 -0.86 10.49; Cu -8.29 0.52 -11.33"}, "run_times": ["relaxations with the learned potential PET-MAD, which propose the guest's sites, 4 runs (96 to 210 atoms): 156 to 758 s each on 16 vCPUs (AMD EPYC, Intel Xeon).", "r²SCAN relaxation, 4 runs (96 to 97 atoms): 94 to 146 s each on 8 vCPUs (AMD EPYC).", "r²SCAN single point, with a search for lower electronic states, in the DFT code, 3 runs (96 to 97 atoms): 359 to 418 s each on 8 vCPUs (AMD EPYC).", "PBEsol stresses of the perfect crystal, for its lattice, in the DFT code (6 atoms): 51 s on 16 vCPUs (AMD EPYC).", "PBEsol single point, with a search for lower electronic states, in the DFT code, 2 runs (96 to 97 atoms): 186 to 230 s each on 8 vCPUs (AMD EPYC, Intel Xeon).", "RPBE stresses of the perfect crystal, for its lattice, in the DFT code (6 atoms): 49 s on 16 vCPUs (AMD EPYC).", "RPBE single point, with a search for lower electronic states, in the DFT code, 2 runs (96 to 97 atoms): 233 to 235 s each on 8 vCPUs (AMD EPYC).", "r²SCAN relaxation, 18 runs (210 to 211 atoms): 14 to 44 s each on one H100.", "r²SCAN single point, with a search for lower electronic states, in the DFT code, 12 runs (210 to 211 atoms): 57 to 283 s each on one H100.", "PBEsol single point, with a search for lower electronic states, in the DFT code, 7 runs (210 to 211 atoms): 32 to 73 s each on one H100.", "RPBE single point, with a search for lower electronic states, in the DFT code, 7 runs (210 to 211 atoms): 33 to 84 s each on one H100."]}